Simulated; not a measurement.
{"formula": "BaBi4O6Cl2", "space_group": "I4/mmm", "property": "Bader charges", "method": {"name": "r²SCAN+rVV10, with Bader's analysis of the density", "program": "our DFT code", "known_error": "In our tests on over 100 crystals, our DFT code's and VASP's mean charges of an element differed by 0.01 e in the median, and by about 0.3 e at most, in perchlorates, where our DFT code's match a calculation with all the electrons."}, "notes": ["Sites are numbered by element in the order of the structure's list, and are given only where an element's atoms differ by 0.05 e or more.", "A Bader charge is not an oxidation state: in a salt it's usually smaller, and in an alloy it also counts how the atoms share the space.", "Our own script averages the atoms' charges, and gives any maximum of the density on a bond between two like atoms of a non-metal or metalloid to those atoms.", "Electrons between the atoms, as in an electride, count as an atom's unless the density has a maximum there.", "The values leave out spin–orbit coupling."], "caution": "The crystal's structure or ground state is in some doubt; see the notes after the results.", "values": {"mean_charges_e": {"Ba": 1.59, "Bi": 1.84, "O": -1.25, "Cl": -0.73}, "charges_of_unlike_sites_e": {"Bi1": 1.89, "Bi2": 1.78}, "mean_basin_volumes_Å3": {"Ba": 23.1, "Bi": 20.6, "O": 13.8, "Cl": 27.4}}, "structure": {"cell": {"a": 3.935, "c": 31.367}, "sites": [["Ba", "2a", 0, 0, 0], ["Bi", "4e", 0, 0, 0.2892], ["Bi", "4e", 0, 0, 0.4113], ["O", "4d", 0, 0.5, 0.25], ["O", "8g", 0, 0.5, 0.0588], ["Cl", "4e", 0, 0, 0.1674]], "relaxed_in": "r²SCAN+rVV10", "starting_structure": "a calculated one from the Materials Project"}, "ground_state": {"method": "r²SCAN+rVV10", "program": "our DFT code", "energy_above_hull_meV_per_atom": 132, "magnetic_order": "none"}, "notes_on_the_results": {"notes": ["The remaining notes are on the crystal's structure and ground state.", "The ground state's bands, in r²SCAN+rVV10, touch or overlap only slightly, and that functional can close a real gap.", "Spin–orbit coupling takes the ground state's density of states at the Fermi level from 0.08 to 0.10 per eV per atom."]}, "run_times": {"this_property": ["Our DFT code, r²SCAN+rVV10 single point with Bader charges (13 atoms, 400 k-points): 11 s on 16 vCPUs (AMD EPYC)."]}}